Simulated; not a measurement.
{"formula": "HoMn2", "space_group": "P6_3/mmc", "property": "electric field gradients and quadrupole couplings", "method": {"name": "r²SCAN", "program": "our DFT code", "known_error": "In our tests on 74 crystals, none a known magnet or with a U, 83 quadrupole couplings lay typically 10% from the measured ones, but small ones can be far off, and in four salts with nearly degenerate d orbitals Fe's Mössbauer splittings were mostly 1.6 to 3 times too large."}, "notes": ["The gradients are for atoms at rest. Vzz is the tensor's principal value of largest size. A coupling is the size of eQVzz/h, for the isotope's tabulated quadrupole moment Q (Stone, IAEA, INDC(NDS)-0833, 2021). A site's number counts its element's sites in the structure's order.", "In our tests on five metals of lanthanides with 4f in the core, each relaxed in both codes, our DFT code's and VASP's gradients at atoms other than the lanthanide and Pt differed by up to a quarter, and small ones and their asymmetries by more.", "Any hyperfine field from the 4f moments of Ho is left out.", "The remaining notes are on the crystal's structure and ground state.", "A real form can lie above another if it is made at high pressure or temperature. DFT can also misrank two forms, as r²SCAN puts rutile above anatase, and hcp Co above bcc.", "Ho is calculated as trivalent, with its 4f electrons held in the core, so their moment and levels are left out. Its PAW file is pslibrary's, regenerated with an added f projector that was set by agreement with VASP.", "r²SCAN can give a metal moments that are too large, or that the real one lacks, and can choose the wrong order.", "r²SCAN's large moments on Mn made several metals' volumes over 5% too large in our tests."], "caution": "The crystal's structure or ground state is in some doubt; see the notes after the results.", "structure": {"cell": {"a": 5.498, "c": 9.02}, "sites": [["Ho", "4f", "1/3", "2/3", 0.0622], ["Mn", "2a", 0, 0, 0], ["Mn", "6h", 0.8325, 0.665, 0.25]], "relaxed_in": "r²SCAN", "starting_structure": "a calculated one from the Materials Project"}, "values": {"sites": {"Ho": {"Vzz_1e21_V_per_m2": null}, "Mn1": {"Vzz_1e21_V_per_m2": -1.92, "asymmetry": 0.22, "Vzz_axis": "along c", "isotope": "55Mn", "quadrupole_coupling_size_MHz": 15.3, "highest_NQR_line_MHz": 4.54}, "Mn2": {"Vzz_1e21_V_per_m2": -1.93, "asymmetry": 0.71, "Vzz_axis": "at right angles to c", "isotope": "55Mn", "quadrupole_coupling_size_MHz": 15.4, "highest_NQR_line_MHz": 4.26}}}, "ground_state": {"method": "r²SCAN", "program": "our DFT code", "energy_above_hull_meV_per_atom": 11, "magnetic_order_without_4f_moments": "antiferromagnetic"}, "notes_on_the_results": {"notes": ["In 10²¹ V/m², Vzz comes out as −4.28 (asymmetry 0.31) at Ho. That isn't given as a value, since the 4f electrons are frozen as a round shell, which leaves out their own gradient.", "By Löwdin's projections, Mn1's d orbitals hold 5.52 electrons, and dxy + dx²−y² − (dxz + dyz)/2 − dz² is −0.04, with z along the axis of Vzz; Mn2's d orbitals hold 5.50 electrons, and dxy + dx²−y² − (dxz + dyz)/2 − dz² is −0.06, with z along the axis of Vzz. These counts move charge from anions to cations, so they compare only between sites with like neighbours, and to about 0.03 electron. A positive imbalance makes Vzz more positive, but uneven p orbitals, which aren't counted, often outweigh it.", "The gradients are those of the magnetic state, whose order, uneven filling of the orbitals or slight distortion can give a site a gradient or an asymmetry that the structure's symmetry forbids. Where it makes a site's atoms differ, the largest is given. Vzz runs from −1.93 to −1.56 at Mn2. An NQR line leaves out the hyperfine field of that order, which would split it.", "The remaining notes are on the crystal's structure and ground state.", "The crystal lies 11 meV per atom above another structure of this formula, a measured one (COD 1541173) in space group Fd-3m.", "A non-collinear magnetic order, of which none was calculated, is likely to be lower.", "In its magnetic order, a distortion strains the crystal by up to 0.5% and shifts atoms by up to 0.09 Å, which is averaged out in the structure that is given."]}, "run_times": {"this_property": ["Our DFT code, r²SCAN single point with electric field gradients, 2 runs (24 atoms, spin-polarised): 3.3 min (192 k-points) and 5.2 min (400 k-points) on 16 vCPUs (AMD EPYC).", "Our DFT code, r²SCAN single point (24 atoms, 192 k-points, spin-polarised): 4.5 min on 16 vCPUs (AMD EPYC).", "Together these used 3.4 vCPU-hours."]}}